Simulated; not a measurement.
{"formula": "RhP2", "space_group": "P2_1/c", "property": "point defect", "of": {"defect": "S on P's site", "site": ["P", "4e", 0.3398, 0.6198, 0.1335]}, "method": {"name": "r²SCAN supercell at one k-point, searched from several starting structures in PBEsol, corrected for its size, and set against HSE06's band edges", "program": "VASP 6.6.1, with our DFT code for the band edges and the permittivity, and pydefect 0.10.1 for the correction", "known_error": "Twenty donors' levels were 0.15 eV from measured ones on average, but the seven deeper than 0.1 eV were 0.4 off and the worst 1.4; formation energies were 0.5 eV off for Schottky and Frenkel pairs, nearly all in halides, and a like calculation of neutral oxygen vacancies was 0.8 eV off."}, "notes": ["Charges from +1 to −1 were calculated, in a supercell of 72 atoms whose images lie 10.9 Å apart. There, at one mean-value k-point, away from Γ, VASP relaxed nine defect structures with PBEsol, and then, with r²SCAN, the best at each charge that the defect held. A relaxation stops, often at its first step in the second functional, once it is predicted to gain under 4 meV more in the first or 8 meV in the second, and that gain is counted. One that runs out of steps may have up to 50 meV left. The size correction (after Kumagai and Oba) uses a static permittivity of 24 to 27 by axis. Of two sites it is on the one that is lowest at a charge of +1, by 0.14 eV in PBEsol. Its other charges were started only there, and on another site its levels may differ.", "Only the nearest neighbours are listed, so longer bonds may be left out."], "caution": "Some of these results are doubtful; see the notes after them.", "structure": {"cell": {"a": 5.766, "b": 5.81, "c": 5.858, "beta": 112.47}, "sites": [["Rh", "4e", 0.2278, 0.0016, 0.2105], ["P", "4e", 0.1656, 0.1226, 0.813], ["P", "4e", 0.3398, 0.6198, 0.1335]], "relaxed_in": "r²SCAN", "starting_structure": "a calculated one from the Materials Project"}, "values": {"host_band_gap_eV": 0.82, "stable_charges": [1, 0], "further_charges_may_be_stable": true, "transition_levels": [{"charges": "+1/0", "above_valence_band_eV": 0.78, "below_conduction_band_eV": 0.04, "kind": "shallow donor"}], "formation_energy_with_fermi_level_at_valence_band_top_eV": {"+1": 0.12, "0": 0.91}, "formation_energy_with_fermi_level_in_mid_gap_eV": 0.53, "growth_for_these_energies": {"favours_the_defect": "most", "chemical_potentials_from_elements_at_0_K_eV": {"S": -0.83, "P": -0.45}, "in_equilibrium_with": ["solid RhPS from Alexandria"]}}, "ground_state": {"method": "r²SCAN", "program": "our DFT code", "energy_above_hull_meV_per_atom": 0, "magnetic_order": "none"}, "notes_on_the_results": {"notes": ["Aligned by the mean electrostatic potential, HSE06's valence-band top lies 0.26 eV below r²SCAN's, and its conduction-band bottom 0.09 eV above r²SCAN's, whose gap is 0.47 eV with the supercell's settings. Unless it is said below, a deep level stays put while those edges move, so its depth changes by that edge's shift.", "The level (+1/0) is shallow: no deeper state of its electron was found by a search that began in PBEsol, and a hydrogen-like model with a calculated band mass of 1.8 free-electron masses binds it by roughly 0.038 eV.", "At a charge of +1, it has 1 P at 2.22 Å and 3 Rh at 2.42 Å, where P had 1 P at 2.22 Å and 3 Rh at 2.41 Å.", "This method can miss carriers that trap themselves on low-spin Co in its oxides, so it may miss one on Rh here, and a shallow level may in truth be deep. At a charge of −1 the extra electrons spread widely from each of the search's usual starting structures that settled in PBEsol, whose conduction band lies too low. So four distorted starting structures were relaxed again at a k-point where that band lies 0.10 eV higher. None gave a settled structure with those electrons localised in the gap. A DX centre isn't ruled out.", "The remaining notes are on the crystal's structure and ground state.", "In r²SCAN, a gap as narrow as this crystal's is often half the real one, or less."]}, "run_times": {"this_property": ["Our DFT code, r²SCAN single point (12 atoms, 48 k-points): 8 s on 4 vCPUs (AMD EPYC).", "Our DFT code, HSE06 single point with band energies (12 atoms, 90 k-points, bands at 7 k-points): 2.0 min on 16 vCPUs (AMD EPYC).", "Our DFT code, r²SCAN single point with band energies (12 atoms, 5×5×5 k-mesh, bands at 4 k-points): 10 s on 4 vCPUs (AMD EPYC).", "Our DFT code, r²SCAN DFPT Γ-point phonons, permittivity and Born charges with their ground state (12 atoms, 128 k-points, 520-point k-mesh for the density and further k-points of its own for the field's response): 2.2 min on 16 vCPUs (AMD EPYC).", "pydefect, finite-size charge corrections, 8 runs: 2 to 3 s each on 4 vCPUs (AMD EPYC), summing to 23 s.", "Its runs, timed or not, include those on the perfect crystal, and any on an element, but not those behind its hull of competing phases."]}}